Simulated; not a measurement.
{"formula": "K3NaCe3S8", "space_group": "R-3m", "property": "relaxed structure and formation energy", "method": {"name": "r²SCAN+rVV10", "program": "dft", "known_error": "On compounds with a large volume per atom in our tests, it missed measured formation enthalpies by 0.06 eV per atom and volumes by 1.7% on average. Its competing phases and elements may have used any of our builds. Put on one zero, their energies agreed within 0.13 meV per atom in nine of ten, but about one magnetic run in fifty ended in another state."}, "notes": ["A learned potential took the relaxation's first steps, and DFT finished it. No distortion of lower symmetry was looked for, except any that an order of spins or orbitals brings, so the crystal may be unstable against one.", "The hull is built from a list of measured and predicted phases of these elements, in the same method. Most of those were relaxed by a learned potential and then loosely by DFT, which in a few left the potential's cell as it was.", "A label such as S1 counts that element's sites, in the structure's order.", "The formation energy is relative to bcc K, bcc Na, fcc Ce and orthorhombic S₈.", "Our list of phases has no other structure of this formula, so none was compared.", "r²SCAN leaves the 4f electron of trivalent Ce at the Fermi level, which can make an insulator a metal. A partly filled 4f shell has several states in r²SCAN, and a calculation can end in one that is up to 0.1 eV per atom above the lowest."], "caution": "Some of these results are doubtful; see the notes after them.", "structure": {"cell": {"a": 8.178, "c": 21.582}, "sites": [["K", "9d", 0.5, 0, 0.5], ["Na", "3a", 0, 0, 0], ["Ce", "9e", 0.5, 0, 0], ["S", "6c", 0, 0, 0.2637], ["S", "18h", 0.1566, 0.8434, 0.6002]], "relaxed_in": "r²SCAN+rVV10", "before_relaxation": {"source": "a calculated one from the Alexandria database", "space_group": "R-3m", "cell": {"a": 8.257, "c": 21.911}, "sites": [["K", "9d", 0.5, 0, 0.5], ["Na", "3a", 0, 0, 0], ["Ce", "9e", 0.5, 0, 0], ["S", "6c", 0, 0, 0.2647], ["S", "18h", 0.1556, 0.8444, 0.6015]]}}, "values": {"formation_energy_eV_per_atom": -1.817, "energy_above_hull_meV_per_atom": 76, "cohesive_energy_eV_per_atom": 4.59, "band_gap_eV": 1.08, "gap_is_direct": false, "least_direct_gap_eV": 1.1, "density_g_per_cm3": 3.26, "volume_Å3_per_atom": 27.78, "magnetic_order": "none", "dimensions_of_bonding": 3, "is_polar": false, "nearest_neighbours_Å": {"Ce–S": 2.7, "Na–S": 2.88, "K–S": 3.16}, "neighbours": {"K": "6 S (2 at 3.16 and 4 at 3.26 Å) [KS₆ octahedron, angles 79 to 101°]", "Na": "6 S at 2.88 Å [NaS₆ octahedron, angles 83 to 97°]", "Ce": "6 S (4 at 2.70 and 2 at 2.80 Å) [CeS₆ octahedron, angles 84 to 96°]", "S1": "3 Ce at 2.80 Å and 3 K at 3.16 Å", "S2": "2 Ce at 2.70 Å, 1 Na at 2.88 Å and 2 K at 3.26 Å"}, "lowest_mixture_of_other_formulas": [{"formula": "K3NaCe2S6", "space_group": "C2/m", "share_of_atoms": 0.444, "formation_energy_eV_per_atom": -1.841, "structure_is_from": "Alexandria"}, {"formula": "KCeS2", "space_group": "R-3m", "share_of_atoms": 0.267, "formation_energy_eV_per_atom": -2.144, "structure_is_from": "the Materials Project"}, {"formula": "KCe2S6", "space_group": "Immm", "share_of_atoms": 0.2, "formation_energy_eV_per_atom": -1.72, "structure_is_by_analogy": true}, {"formula": "Na2CeS3", "space_group": "C2/m", "share_of_atoms": 0.089, "formation_energy_eV_per_atom": -1.79, "structure_is_by_analogy": true}], "energy_above_that_mixture_meV_per_atom": 76}, "notes_on_the_results": {"notes": ["Through its 6 S, Na shares edges with 6 Ce. Through its 6 S, Ce shares edges with 2 Na and 4 Ce. That count leaves out K.", "No moments survive from a start with parallel spins.", "The band gap is indirect, from the zone-boundary point k = (0, 0.5, 1) to the zone-boundary point k = (0, 0, 1.5). The least direct gap lies at the zone-boundary point k = (0, 0.5, 1). Here k is in the reciprocal axes of the conventional cell.", "At its size, the gap in r²SCAN+rVV10 is typically 20 to 40% too narrow, by our tests, and can be under half the real one.", "Its Ce comes out tetravalent, with no moment, which is doubtful in a compound without N, O, F or Cl: in our tests Ce was trivalent in all 30 such compounds that had a gap and a measured structure, though most of their formulas ask for that. So the real crystal, if it exists, may have moments on Ce, and then a narrower gap or none, whatever the method's usual error."]}, "run_times": {"relaxation_and_ground_state": ["The learned potential PET-MAD, first guess at the structure, which DFT may not use (15 atoms): 13 s on 4 vCPUs (AMD EPYC).", "r²SCAN+rVV10 single point, 2 runs (15 atoms): 19 s (98 k-points) and 25 s (3×3×3 k-mesh, spin-polarised) on 4 vCPUs (Intel Xeon).", "r²SCAN+rVV10 relaxation (15 atoms, 3×3×3 k-mesh, 5 steps): 8 s on 16 vCPUs (Intel Xeon).", "r²SCAN+rVV10 single point with band energies, 2 runs (15 atoms, 3×3×3 k-mesh): 9 s (bands at 36 k-points) and 10 s (bands at 27 k-points) on 16 vCPUs (Intel Xeon).", "Together these used 11 vCPU-minutes."]}}